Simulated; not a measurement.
{"formula": "SnSe", "space_group": "Pnma", "property": "an error bar on a formation energy", "method": {"name": "BEEF-vdW's ensemble, starting from the crystal as relaxed in r²SCAN+rVV10", "program": "VASP 6.6.1", "settings": {"compare": "elements"}, "run_in": "BEEF-vdW", "as_run": ["Energies in BEEF-vdW, by VASP. Each spread is one standard deviation over its ensemble of functionals, with the structures and densities held.", "The crystal was relaxed again in BEEF-vdW, and its volume grew by 10.5%."], "by_quantity": ["formation energy: BEEF-vdW, with its ensemble's spread"], "in_general": "The crystal, its elements and competing phases are relaxed in BEEF-vdW, a trained functional with an ensemble of variants (Wellendorff et al., 2012). Of our 124 nonmagnetic compounds, 65% had a measured enthalpy within one spread. BEEF-vdW's formation enthalpies were 0.18 eV per atom too shallow for insulators, 0.12 for carbides, nitrides and borides, and about right for intermetallics. The spread misses errors that all variants share, as in NiO. VASP gives the energies, their parts, forces and stresses, and ASE makes the ensemble's members from the parts. Our own scripts step the structures to their minima, take differences between phases, and work out the members' spread and shares."}, "notes": ["Energies in BEEF-vdW, by VASP. Each spread is one standard deviation over its ensemble of functionals, with the structures and densities held.", "It wasn't set against any competing phase."], "caution": "Some of these results are doubtful; see the notes after them.", "values": {"formation_energy_in_BEEF-vdW_in_eV_per_atom": "-0.469 (relaxed again to a volume 11% larger than its ground state's)", "spread_of_the_formation_energy_over_BEEF-vdW's_ensemble_in_eV_per_atom": "0.049 (relaxed again to a volume 11% larger than its ground state's)"}, "structure": {"cell": {"a": 11.528, "b": 4.121, "c": 4.576}, "sites": [["Sn", "4c", 0.1179, 0.25, 0.1161], ["Se", "4c", 0.3536, 0.25, 0.0145]], "relaxed_in": "r²SCAN+rVV10", "starting_structure": "a calculated one from the Materials Project"}, "notes_on_the_results": {"notes": ["The crystal was relaxed again in BEEF-vdW, and its volume grew by 10.5%.", "Formation energy: −0.469 eV per atom, with a spread of 0.049, from grey Sn (space group Fd-3m) and trigonal Se (space group P3_121).", "In BEEF-vdW the crystal relaxed again to a volume 11% larger than its ground state's. So a difference from a value for the ground state's structure may be partly the structure's."], "on_the_method": {"uncertainty_of_the_calculation": {"formation energy": "0.05 eV per atom"}}}, "run_times": {"this_calculation": ["VASP, BEEF-vdW single point (8 atoms, 24 k-points, light settings): 42 s on 16 vCPUs (AMD EPYC).", "The learned potential PET-OMat, finite-difference Hessian to precondition DFT's relaxation, 2 runs (8 atoms): 10 s each on 4 vCPUs (AMD EPYC).", "VASP, BEEF-vdW relaxation, 2 runs (8 atoms): 4.0 min (50 k-points, 6 steps) and 5.5 min (80 k-points, 5 steps) on 16 vCPUs (AMD EPYC).", "VASP, BEEF-vdW single point with its error ensemble, 3 runs: from 14 s (3 atoms, 288 k-points) to 43 s (8 atoms, 80 k-points) on 16 vCPUs (AMD EPYC), summing to 87 s.", "Together these used 3.2 vCPU-hours."]}}